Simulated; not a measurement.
{"formula": "Sr2ScGaO5", "space_group": "Cmc2_1", "property": "band gap", "method": {"name": "HSE06, without phonons or spin–orbit coupling, but for the values that name the coupling", "program": "dft", "known_error": "In our tests on crystals other than halides to which it gave 4 to 6 eV, HSE06 missed 14 measured band gaps by 0.4 eV on average, nearly always too narrow, and 28 edges of absorption by as much, either way."}, "caution": "The crystal's structure or ground state is in some doubt; see the notes after the results.", "values": {"band_gap_eV": 4.93, "gap_type": "direct", "valence_top_at": "Γ", "conduction_bottom_at": "Γ", "least_direct_gap_eV": 4.93, "band_gap_with_spin_orbit_eV": 4.93}, "structure": {"cell": {"a": 3.283, "b": 14.19, "c": 10.525}, "sites": [["Sr", "4a", 0, 0.1068, 0], ["Sr", "4a", 0, 0.1369, 0.364], ["Sc", "4a", 0, 0.2146, 0.6515], ["Ga", "4a", 0, 0.4498, 0.2341], ["O", "4a", 0, 0.0479, 0.6465], ["O", "4a", 0, 0.2863, 0.0243], ["O", "4a", 0, 0.3194, 0.2836], ["O", "4a", 0, 0.3522, 0.6749], ["O", "4a", 0, 0.496, 0.8897]], "relaxed_in": "r²SCAN", "starting_structure": "a calculated one from the Alexandria database"}, "ground_state": {"method": "r²SCAN", "program": "dft", "energy_above_hull_meV_per_atom": 64, "band_gap_eV": 3.88, "magnetic_order": "none"}, "notes_on_the_results": {"notes": ["Spin–orbit coupling doesn't change the gap in r²SCAN on this structure, and so is taken not to change HSE06's.", "The remaining notes are on the crystal's structure and ground state.", "The crystal lies 64 meV per atom above another structure of this formula, one from the Materials Project in space group Ima2."]}, "run_times": {"this_property": ["HSE06 single point with band energies (18 atoms, 24 k-points, bands at 3 k-points): 25 s on 16 vCPUs (AMD EPYC).", "r²SCAN+SOC single point with band energies (18 atoms, 81 k-points, with a search for the band edges over many further k-points): 52 s on 16 vCPUs (AMD EPYC).", "Together these used 21 vCPU-minutes.", "Of these, the runs added for a study of the band edges with spin–orbit coupling (methods run: r²SCAN+SOC) used 14 vCPU-minutes.", "A calculation may also rest on runs that weren't added for it."]}}